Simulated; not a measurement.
{"formula": "Ta2Nb5Mo", "space_group": "I4/mmm", "property": "orbital make-up of the electronic states", "method": {"name": "r²SCAN, with Löwdin's projections of the states", "program": "our DFT code", "known_error": "In our tests on 61 crystals, our DFT code and VASP agreed within 0.05 eV on a centre and 1 point on a share nine times in ten, but another choice of orbitals often changes a share by 10 to 60% of itself, and typically moves a centre by 0.1 eV, or by 0.3 for an early metal's d and 0.7 for a metal's p."}, "notes": ["Our DFT code projects the states on free atoms' orbitals, made orthogonal by Löwdin's method, and our own script averages over energy, so counts and shares are approximate.", "A shell's centre is the mean energy of the middle 80% of its filled states, over all its element's atoms, and its marks are the means around their 10% and 90% points. Its count includes its share of the bonds, so a formally empty shell has one too.", "Energies are from the Fermi level, and states are counted down to −17 eV. A shell may have gaps between its marks, so its centre is a mean and needn't be a level. Weight in a distant band can pull a mark far out, and the centre too.", "Densities of states are of both spins, and are converged to about 5%, except beside narrow peaks and in dips. Those at the Fermi level are averaged over about 0.1 eV, so beside a steep edge they take in its tail.", "The rest of the states lies in shells that aren't named, such as most elements' outer s, or in no orbital, as between the atoms. Most metals' empty p shells aren't projected on, so their neighbours' counts and shares take in part of that weight.", "These states are calculated without spin–orbit coupling, which would split Ta 5d."], "structure": {"cell": {"a": 4.635, "c": 13.159}, "sites": [["Ta", "4e", 0, 0, 0.2493], ["Nb", "2a", 0, 0, 0], ["Nb", "8g", 0, 0.5, 0.122], ["Mo", "2b", 0, 0, 0.5]], "relaxed_in": "r²SCAN", "starting_structure": "a calculated one from the Alexandria database"}, "values": {"filled_shells": {"Ta 5d": {"electrons_per_atom": 3.9, "centre_eV": -1.68, "lower_mark_eV": -3.5, "upper_mark_eV": -0.3}, "Nb 4d": {"electrons_per_atom": 4.3, "centre_eV": -1.76, "lower_mark_eV": -3.5, "upper_mark_eV": -0.3}, "Mo 4d": {"electrons_per_atom": 5.3, "centre_eV": -1.83, "lower_mark_eV": -3.4, "upper_mark_eV": -0.4}}, "states_at_the_fermi_level_per_eV_per_atom": 1.21, "mean_states_per_eV_per_atom_in_ranges_from_the_fermi_level": {"−1.5 to 0 eV": 1.41, "−0.3 to 0 eV": 1.46, "0 to 0.3 eV": 1.04, "0 to 1.5 eV": 0.57}, "shares_at_the_fermi_level_percent": {"Nb 4d": 54, "Ta 5d": 23, "Mo 4d": 9, "the rest": 14}, "states_at_the_fermi_level_per_eV_per_atom_of_its_element": {"Ta 5d": 1.1, "Nb 4d": 1.05, "Mo 4d": 0.86}}, "ground_state": {"method": "r²SCAN", "program": "our DFT code", "energy_above_hull_meV_per_atom": 28, "magnetic_order": "none"}, "notes_on_the_results": {"notes": ["Within 1.5 eV of the Fermi level the density of states, per eV and atom and averaged over about 0.1 eV, is highest (1.77) at −0.35 eV. It stays above half of that from −1.93 to +0.28 eV, which reaches beyond those 1.5 eV. Within 1.5 eV of the Fermi level it is lowest (0.38) at +1.30 eV."]}, "run_times": {"this_property": ["Our DFT code, r²SCAN single point with density of states (8 atoms, 8×8×8 k-mesh, 15×15×15 k-mesh for the density of states): 13 s on 16 vCPUs (AMD EPYC)."]}}